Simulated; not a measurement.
{"formula": "CoCl2", "space_group": "R-3m", "property": "the electronic and static permittivities, Born charges and optical vibrations at Γ", "method": {"name": "the dielectric response, starting from the crystal as relaxed in r²SCAN0", "program": "our DFT code", "run_in": "PBEsol+U", "as_run": ["Perturbation theory here doesn't take r²SCAN0 with spin, so the crystal was relaxed again in PBEsol+U, with a U of 3.32 eV on Co. Its cell is then 0.1% larger, and its gap on the k-mesh is 2.32 eV."], "in_general": "Perturbation theory gives the electronic permittivity and Born charges, without dispersion corrections. Where it can't take the ground state's functional, the crystal is relaxed in another. Harmonic vibrations give the ions' part. Against measurements, r²SCAN's electronic permittivity was typically 5% off (HSE06's 2%), at worst 31% high or 66% low, and the top frequency 3%. Across 120 crystals, r²SCAN's static permittivity was typically 4% off below 20, and 21% above. Our DFT code gives the electrons' response and force constants. A repeat uses VASP. Our own scripts take slopes where VASP gives only forces or Berry phases, impose symmetry and sum rules, find the modes, and apply Gonze and Lee's formulas.", "caveats": ["In our tests on other crystals, without a U, PBEsol's electronic permittivity was typically 10% above measurement, and more at narrow gaps."]}, "notes": ["Perturbation theory here doesn't take r²SCAN0 with spin, so the crystal was relaxed again in PBEsol+U, with a U of 3.32 eV on Co. Its cell is then 0.1% larger, and its gap on the k-mesh is 2.32 eV. In our tests on other crystals, without a U, PBEsol's electronic permittivity was typically 10% above measurement, and more at narrow gaps.", "Our DFT code calculated the response to a field and the vibrations at Γ by perturbation theory in PBEsol+U, for the relaxed crystal, in its magnetic order."], "values": {"electronic_permittivity": 3.62, "static_permittivity": 5.4, "refractive_index": 1.902, "birefringence": 0.329, "lowest_optical_vibration_at_Γ_in_cm⁻¹": 163, "highest_vibration_at_Γ_without_the_longitudinal_shift_in_cm⁻¹": 249, "highest_vibration_at_Γ_with_the_longitudinal_shift_in_cm⁻¹": 283}, "structure": {"cell": {"a": 3.572, "c": 17.996}, "sites": [["Co", "3a", 0, 0, 0], ["Cl", "6c", 0, 0, 0.2599]], "relaxed_in": "r²SCAN0", "starting_structure": "a measured one from the Crystallography Open Database"}, "notes_on_the_results": {"notes": ["Electronic permittivity ε∞, with the ions held: 4.02 in the plane of a and b and 2.81 along c, with a mean of 3.62. Well below the gap and above the vibrations, the mean gives a refractive index of 1.902, and the birefringence is 0.329, with the lower index for a field along c.", "Born charges in e, as means over directions: Co +1.88 (principal values +1.04, +2.29 and +2.29), Cl −0.94 (principal values −1.15, −1.15 and −0.52).", "Static permittivity, with the ions free and the cell held: 6.46 in the plane of a and b and 3.21 along c, with a mean of 5.38. Of the 1.76 that the ions add to the mean, 1.63 comes from the vibration at 223 cm⁻¹ (kinetic energy 55% Co and 45% Cl). The polar vibrations' mean frequency, weighted by what each adds and taken over inverse squares, is 225 cm⁻¹.", "Optical vibrations at Γ, without the longitudinal shift, in cm⁻¹: 163 (×2), 223* (×2), 242, 249*. Those marked * are infrared-active. The lowest one's kinetic energy is 100% Cl, and the highest one's 55% Co and 45% Cl. With the field that a long polar wave brings, the highest frequency in any direction is 283 cm⁻¹."]}, "run_times": {"this_calculation": ["Our DFT code, PBEsol+U single point, 4 runs (6 atoms, spin-polarised): from 2 s (49 k-points, light settings) to 7 s (100 k-points) on 4 vCPUs (Intel Xeon), summing to 16 s.", "Our DFT code, PBEsol+U search for the lowest filling of the orbitals, 2 runs (6 atoms, 16 k-points, spin-polarised, light settings): 1 to 5 s each on 4 vCPUs (Intel Xeon).", "Our DFT code, PBEsol+U relaxation, 2 runs (6 atoms, spin-polarised): 16 s (289 k-points, 2 steps) and 30 s (100 k-points, 10 steps) on 4 vCPUs (Intel Xeon).", "Our DFT code, PBEsol+U single point with band energies, 2 runs (6 atoms, 289 k-points, spin-polarised): 9 s (bands at 21 k-points) and 13 s (bands at 60 k-points) on 4 vCPUs (Intel Xeon).", "Our DFT code, PBEsol+U DFPT Γ-point phonons, permittivity and Born charges with their ground state (6 atoms, 128 k-points, 128-point k-mesh for the field's response in a reduced basis, spin-polarised): 86 s on 16 vCPUs (Intel Xeon).", "Together these used 29 vCPU-minutes."]}}